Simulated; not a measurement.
{"formula": "C12H8Cl5NO", "space_group": "P-1", "property": "orbital make-up of the electronic states", "method": {"name": "r²SCAN+rVV10, with Löwdin's projections of the states", "program": "our DFT code", "known_error": "In our tests on 61 crystals, our DFT code and VASP agreed within 0.05 eV on a centre and 1 point on a share nine times in ten, but another choice of orbitals often changes a share by 10 to 60% of itself, and typically moves a centre by 0.1 eV, or by 0.3 for an early metal's d and 0.7 for a metal's p."}, "notes": ["Our DFT code projects the states on free atoms' orbitals, made orthogonal by Löwdin's method, and our own script averages over energy, so counts and shares are approximate.", "A shell's centre is the mean energy of the middle 80% of its filled states, over all its element's atoms, and its marks are the means around their 10% and 90% points. Its count includes its share of the bonds, so a formally empty shell has one too.", "Energies are from the valence-band top, and states are counted down to −12 eV. A shell may have gaps between its marks, so its centre is a mean and needn't be a level. Weight in a distant band can pull a mark far out, and the centre too.", "The shares of the highest filled and the lowest empty state are means over any states that are degenerate with them. Those within 0.3 eV can differ, since a flatter band nearby can outweigh that state.", "The rest of the states lies in shells that aren't named, such as most elements' outer s, or in no orbital, as between the atoms.", "The remaining notes are on the crystal's structure and ground state.", "In a crystal of molecules, the gap in r²SCAN+rVV10 was typically 35 to 45% narrower than by G₀W₀ in our tests."], "caution": "Some of these results are doubtful; see the notes after them.", "values": {"filled_shells": {"C 2p": {"electrons_per_atom": 2.6, "centre_eV": -5.29, "lower_mark_eV": -9.6, "upper_mark_eV": -1.2}, "H 1s": {"electrons_per_atom": 0.6, "centre_eV": -5.78, "lower_mark_eV": -10.0, "upper_mark_eV": -3.3}, "O 2p": {"electrons_per_atom": 4.7, "centre_eV": -4.38, "lower_mark_eV": -9.3, "upper_mark_eV": -1.0}, "N 2p": {"electrons_per_atom": 3.6, "centre_eV": -4.53, "lower_mark_eV": -10.3, "upper_mark_eV": -1.5}, "Cl 3p": {"electrons_per_atom": 5.0, "centre_eV": -3.62, "lower_mark_eV": -6.9, "upper_mark_eV": -1.6}}, "shares_within_0.3_eV_of_the_valence_band_top_percent": {"C 2p": 53, "Cl 3p": 25, "O 2p": 18, "N 2p": 2, "the rest": 2}, "shares_within_0.3_eV_of_the_conduction_band_bottom_percent": {"C 2p": 65, "N 2p": 11, "Cl 3p": 10, "H 1s": 1, "the rest": 12}, "shares_of_the_highest_filled_state_percent": {"C 2p": 54, "Cl 3p": 29, "O 2p": 13, "N 2p": 1, "the rest": 2}, "shares_of_the_lowest_empty_state_percent": {"C 2p": 65, "N 2p": 21, "Cl 3p": 4, "H 1s": 1, "the rest": 8}}, "structure": {"cell": {"a": 6.791, "b": 9.251, "c": 11.612, "alpha": 99.45, "beta": 104.98, "gamma": 105.15}, "sites": [["C", "2i", 0.0611, 0.324, 0.0483], ["C", "2i", 0.0898, 0.9019, 0.164], ["C", "2i", 0.1139, 0.1286, 0.9193], ["C", "2i", 0.1429, 0.7003, 0.0297], ["C", "2i", 0.2133, 0.4165, 0.4773], ["C", "2i", 0.2199, 0.8168, 0.1379], ["C", "2i", 0.2597, 0.0394, 0.8959], ["C", "2i", 0.2598, 0.3747, 0.5891], ["C", "2i", 0.2588, 0.5731, 0.4778], ["C", "2i", 0.3511, 0.4888, 0.6997], ["C", "2i", 0.3519, 0.6861, 0.5886], ["C", "2i", 0.402, 0.6471, 0.7025], ["H", "2i", 0.1289, 0.4129, 0.134], ["H", "2i", 0.1451, 0.9917, 0.2485], ["H", "2i", 0.2066, 0.9239, 0.911], ["H", "2i", 0.2385, 0.6306, 0.0052], ["H", "2i", 0.2596, 0.0237, 0.8007], ["H", "2i", 0.3794, 0.8406, 0.2014], ["H", "2i", 0.3919, 0.2565, 0.1249], ["H", "2i", 0.4234, 0.0972, 0.9573], ["O", "2i", 0.4859, 0.7584, 0.8049], ["N", "2i", 0.1857, 0.24, 0.0242], ["Cl", "2i", 0.0977, 0.2773, 0.3408], ["Cl", "2i", 0.2012, 0.6273, 0.3417], ["Cl", "2i", 0.2005, 0.183, 0.59], ["Cl", "2i", 0.3936, 0.4374, 0.8378], ["Cl", "2i", 0.4089, 0.8783, 0.5895]], "relaxed_in": "r²SCAN+rVV10", "starting_structure": "a measured one from the Crystallography Open Database"}, "ground_state": {"method": "r²SCAN+rVV10", "program": "our DFT code", "energy_above_hull_meV_per_atom": 266, "magnetic_order": "none"}, "notes_on_the_results": {"notes": ["What a shell has below the lowest energy that is counted, as in the 2s bands of N, O and F, is left out, so its count can be short. That limit may run through a band here, so the marks and centres of N 2p may depend on it."]}, "run_times": {"this_property": ["Our DFT code, r²SCAN+rVV10 single point with density of states (54 atoms, 36 k-points, 315-point k-mesh for the density of states): 95 s on 16 vCPUs (AMD EPYC)."]}}